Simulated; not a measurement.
{"formula": "RbNiAsF6", "space_group": "P3", "property": "magnetic ground state among collinear orders", "method": {"name": "r²SCAN+U (U = 2.4 eV on Ni)", "program": "dft", "known_error": "On oxides and halides with a U in our tests, it told rightly whether a magnet has a net moment or is an antiferromagnet in 158 of 184, missed measured ordered moments by 0.3 μB on average, and gave an order to 10 of 11 that really have none. Its competing phases and elements may have used any of our builds. Put on one zero, their energies agreed within 0.13 meV per atom in nine of ten, but about one magnetic run in fifty ended in another state."}, "notes": ["The moments are spins alone, and a site's is that within a sphere whose radius is about 0.4 of its atom's shortest bond.", "A label such as F1 counts that element's sites, in the structure's order.", "In our tests on five chlorides and bromides, the gap in r²SCAN with a U was up to 1.5 eV too narrow. We have tested no fluoride, whose gap may be several eV too narrow."], "caution": "Some of these results are doubtful; see the notes after them.", "structure": {"cell": {"a": 5.518, "c": 5.814}, "sites": [["Rb", "1a", 0, 0, 0], ["Ni", "1b", "1/3", "2/3", 0.4817], ["As", "1c", "2/3", "1/3", 0.4969], ["F", "3d", 0.0461, 0.3465, 0.6473], ["F", "3d", 0.4348, 0.4, 0.2938]], "relaxed_in": "r²SCAN+U (U = 2.4 eV on Ni)", "starting_structure": "a calculated one from the Alexandria database"}, "values": {"magnetic_order": "ferromagnetic", "kind_of_order_is_decided_in_this_method": false, "net_moment_μB_per_formula_unit": 2.0, "magnetisation_T": 0.15, "site_moments_μB": {"Ni": 1.72, "F1": 0.04}, "list_of_orders": [{"order": "spins opposed in 2/3 of the Ni–Ni pairs at 5.52 Å and all at 5.81 Å", "energy_meV_per_magnetic_atom": -0.1}, {"order": "spins opposed in 2/3 of the Ni–Ni pairs at 5.52 Å and none at 5.81 Å", "energy_meV_per_magnetic_atom": -0.1}, {"order": "spins opposed in none of the Ni–Ni pairs at 5.52 Å and all at 5.81 Å", "energy_meV_per_magnetic_atom": 0.0}, {"order": "parallel spins", "energy_meV_per_magnetic_atom": 0}]}, "ground_state": {"method": "r²SCAN+U", "program": "dft", "energy_above_hull_meV_per_atom": 135}, "notes_on_the_results": {"notes": ["By their coarse meshes of k-points, the list's energies can be several meV off.", "The lowest orders that were compared lie within 1 meV per magnetic atom of each other, so in this method the crystal would order only below about 10 K, if at all, unless other pairs of spins couple more strongly.", "The crystal's relaxation began in space group P1 with 9 atoms in the primitive cell, and ended within 0.03 Å of the higher symmetry of space group P3.", "Started from a learned potential's guess instead, DFT relaxes the crystal into another form, with space group C2 and 16.80 Å³ per atom, which is 3 meV per atom lower. That form is ferromagnetic, with moments of up to 1.73 μB within atomic spheres.", "The magnetic order is undecided, since the lowest states are too close to rank with confidence. One of them has opposed spins and no net moment, and the values are for another.", "No state is clearly lower than this one, of those found from five collinear starts. The list's distances and energies, per Ni, are from rougher runs with fewer k-points, on the structure relaxed from parallel spins. With the two compared states relaxed and with the full k-points, the best other state lies 0.1 meV per Ni lower. That is so slight that parallel spins are shown by convention. The gap depends on the order: in r²SCAN+U and on the same k-points, another state, with opposed spins and no net moment, has a gap that is 0.09 eV wider. The list leaves out the state without moments, which lies at +2926."]}}